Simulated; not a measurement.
{"formula": "BiMnPtO6", "space_group": "P4_2nm", "property": "orbital make-up of the electronic states", "method": {"name": "r²SCAN, with Löwdin's projections of the states", "program": "our DFT code", "known_error": "In our tests on 61 crystals, our DFT code and VASP agreed within 0.05 eV on a centre and 1 point on a share nine times in ten, but another choice of orbitals often changes a share by 10 to 60% of itself, and typically moves a centre by 0.1 eV, or by 0.3 for an early metal's d and 0.7 for a metal's p."}, "notes": ["Our DFT code projects the states on free atoms' orbitals, made orthogonal by Löwdin's method, and our own script averages over energy, so counts and shares are approximate.", "A shell's centre is the mean energy of the middle 80% of its filled states, over all its element's atoms, and its marks are the means around their 10% and 90% points. Its count includes its share of the bonds, so a formally empty shell has one too.", "What a shell has below the lowest energy that is counted, as in the 2s bands of N, O and F, is left out, so its count can be short.", "Energies are from the Fermi level, and states are counted down to −12 eV, or −17 for Bi 6s. A shell may have gaps between its marks, so its centre is a mean and needn't be a level. Weight in a distant band can pull a mark far out, and the centre too.", "Densities of states are of both spins, and are converged to about 5%, except beside narrow peaks and in dips. Those at the Fermi level are averaged over about 0.1 eV, so beside a steep edge they take in its tail.", "The rest of the states lies in shells that aren't named, such as most elements' outer s, or in no orbital, as between the atoms. Most metals' empty p shells aren't projected on, so their neighbours' counts and shares take in part of that weight.", "These states are calculated without spin–orbit coupling, which would split Bi 6p and Pt 5d.", "The remaining notes are on the crystal's structure and ground state.", "Without a U, r²SCAN can turn an insulating oxide or halide with moments into a metal.", "r²SCAN can give a metal moments that are too large, or that the real one lacks, and can choose the wrong order."], "structure": {"cell": {"a": 4.69, "c": 9.513}, "sites": [["Bi", "2a", 0, 0, 0], ["Mn", "2a", 0, 0, 0.3315], ["Pt", "2a", 0, 0, 0.6675], ["O", "4c", 0.1768, 0.1768, 0.4935], ["O", "4c", 0.2023, 0.2023, 0.8247], ["O", "4c", 0.1973, 0.1973, 0.1783]], "relaxed_in": "r²SCAN", "starting_structure": "a calculated one from the Alexandria database"}, "values": {"filled_shells": {"Bi 6s": {"electrons_per_atom": 1.2, "centre_eV": -9.71, "lower_mark_eV": -11.0, "upper_mark_eV": -2.4}, "Bi 6p": {"electrons_per_atom": 1.1, "centre_eV": -5.73, "lower_mark_eV": -7.8, "upper_mark_eV": -2.6}, "Mn 3d": {"electrons_per_atom": 4.9, "centre_eV": -3.91, "lower_mark_eV": -6.6, "upper_mark_eV": -1.2}, "Pt 5d": {"electrons_per_atom": 7.6, "centre_eV": -4.38, "lower_mark_eV": -7.4, "upper_mark_eV": -1.0}, "O 2p": {"electrons_per_atom": 4.9, "centre_eV": -4.26, "lower_mark_eV": -7.3, "upper_mark_eV": -1.6}}, "states_at_the_fermi_level_per_eV_per_atom": 0.15, "mean_states_per_eV_per_atom_in_ranges_from_the_fermi_level": {"−1.5 to 0 eV": 0.36, "−0.3 to 0 eV": 0.19, "0 to 0.3 eV": 0.11, "0 to 1.5 eV": 0.24}, "shares_at_the_fermi_level_percent": {"O 2p": 36, "Mn 3d": 31, "Pt 5d": 13, "Bi 6s": 10, "Bi 6p": 1, "the rest": 9}, "states_at_the_fermi_level_per_eV_per_atom_of_its_element": {"Bi 6s": 0.13, "Bi 6p": 0.012, "Mn 3d": 0.41, "Pt 5d": 0.18, "O 2p": 0.081}}, "ground_state": {"method": "r²SCAN", "program": "our DFT code", "energy_above_hull_meV_per_atom": 140, "magnetic_order": "antiferromagnetic"}, "notes_on_the_results": {"notes": ["Within 1.5 eV of the Fermi level the density of states, per eV and atom and averaged over about 0.1 eV, is highest (0.64) at −1.00 eV. It stays above half of that from −1.53 to −0.68 eV, which reaches beyond those 1.5 eV. Within 1.5 eV of the Fermi level it is lowest (0.11) at +0.15 eV."]}, "run_times": {"this_property": ["Our DFT code, r²SCAN single point with density of states (36 atoms, 6×6×6 k-mesh, 11×11×11 k-mesh for the density of states, spin-polarised): 2.9 min on 16 vCPUs (AMD EPYC)."]}}